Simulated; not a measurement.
{"reaction": "Sb(NHMe)3 → SbH(NHMe)2 + HN=CH2", "what": "β-Hydride elimination from NHMe in tris(methylamido)antimony, in the gas", "ligands": {"NHMe": "methylamido"}, "about": "Each species is calculated as one uncharged molecule in vacuum, in its lowest form found, whatever its form in a real solid, liquid or vapour. Molecules are chosen to fill series, and some have never been made.", "series": ["β-Hydride elimination from NHMe in M(NHMe)3, in the gas", "β-Hydride elimination from X in SbX3, in the gas"], "method": {"program": "The DFT code, in Gaussian basis sets, with all electrons and scalar relativity (X2C).", "structures": "Shapes, conformers and spins were searched with the learned potential OrbMol-v2. The lowest few of each spin were then relaxed in PBE0-D3(BJ), which also gave the harmonic vibrations. That used x2c-TZVPPall on C and H, and the energies' basis on other atoms.", "energies": "Single points on those structures, each with a search for lower electronic states, in x2c-TZVPPall (quadruple zeta from K on) with added diffuse functions, and with no counterpoise correction. Open shells are unrestricted, and so is a singlet where that lowers it. Each species has the spin that is lowest in ωB97M-V, which is the main method. ωB97M(2) is a double hybrid.", "CCSD(T)": "On restricted Hartree–Fock orbitals, in x2c-TZVPPall, plus MP2's change on going to x2c-QZVPPall with added diffuse functions. Hf to Hg instead have cc-pwCVTZ-PP and cc-pwCVQZ-PP, with core potentials. The valence is correlated, with any shells just under it, and the rest is frozen. It isn't extrapolated to a complete basis.", "thermal_terms": "An ideal gas at 1 bar, of rigid rotors with PBE0-D3(BJ)'s unscaled harmonic vibrations. The entropy of modes under about 100 cm⁻¹ is damped by Grimme's formula. Only one conformer counts, so entropies and free energies of floppy molecules are rough. All the methods share these terms, and the spin–orbit shift.", "charges_and_bond_orders": "Intrinsic charges and spin populations come from the DFT code's own form of intrinsic atomic orbitals, and bond orders are Wiberg–Mayer indices in similar orbitals.", "spin_orbit_coupling": "Its shift is that of self-consistent two-component PBE0, in a triple-zeta basis with spin–orbit core potentials on heavy atoms. A light degenerate radical has its first-order lowering instead, and a free F, Cl or Br atom has its hydride's shift plus that lowering (an atom's from the DFT code's built-in PBE atom)."}, "check_against_measurements": "This kind of step is unchecked, as the check had no such case. On 16 measured enthalpies of reductive elimination (of H2, CH4, SiH4 or a halogen, mostly from groups 13 and 14), ωB97M-V is off by a mean of 11 kJ/mol (3.7%), and passes the marks that were set beforehand.", "check_of_the_search": "Of 139 random reactions that were searched again, with 2.5 times the effort and other random starts, 0 of 263 species and 2 of 32 saddles came out over 4 kJ/mol lower. The largest fall in a barrier was 41 kJ/mol (13%). The reaction enthalpies moved by a mean of 0.1 kJ/mol (0.04%). That leaves out 1 whose repeat hadn't ended.", "products_less_reactants": {"enthalpy_at_298_K_kJ_per_mol": {"ωB97M-V": 117.7, "PBE0-D3(BJ)": 128.6, "r²SCAN-D4": 126.7, "ωB97M(2)": 120.6, "CCSD(T)": 115.8}, "agreement": "The 5 values agree on its sign. They span 13 kJ/mol, or 11% of ωB97M-V's.", "its_parts_kJ_per_mol": {"ωB97M-V electronic energy": 134.4, "spin–orbit shift": -0.2, "PBE0-D3(BJ) zero-point energy": -17.9, "heating to 298 K": 1.4}, "PBE0-D3(BJ)_entropy_at_298_K_J_per_mol_K": 158, "ωB97M-V_Gibbs_energy_at_1_bar_kJ_per_mol": {"298 K": 71, "500 K": 38, "700 K": 5}, "D3(BJ)_dispersion's_part_of_PBE0's_value_kJ_per_mol": 10.5}, "barrier": {"path": "One step, in the reactant's spin, in which a hydrogen moves from the ligand's β carbon to the centre, through a four-membered ring. No other mechanism was searched, and one may be faster.", "search": "It's the lowest found in 32 tries with the learned potential OrbMol-v2, refined in PBE0-D3(BJ). Only the potential's own saddle, which lies close by, was followed downhill to both sides.", "check_against_measurements": "This reaction counts as unchecked, as the check had too few cases like it. A check on 9 measured activation energies (of β-hydride elimination from alkyls of B, Al and Ga, and of the decay of SiH4, Si2H6 and GeH4) missed its marks, as only 5 gave a saddle in PBE0. With ωB97M-V added for such saddles, 9 of the same cases give one, and ωB97M-V is off by a mean of 10 kJ/mol (6.3%), and most on Si2H6, whose saddle lies under its products. Its changes between like molecules are 83% off, and too few are clear for a verdict.", "from_the_separate_reactants_to_the_saddle_without_tunnelling": {"enthalpy_at_298_K_kJ_per_mol": {"ωB97M-V": 207.1, "PBE0-D3(BJ)": 190.2, "r²SCAN-D4": 177.8, "ωB97M(2)": 207.6, "CCSD(T)": 203.4}, "agreement": "The 5 values agree on its sign. They span 30 kJ/mol, or 14% of ωB97M-V's.", "its_parts_kJ_per_mol": {"ωB97M-V electronic energy": 224.1, "spin–orbit shift": 0.1, "PBE0-D3(BJ) zero-point energy": -16.3, "heating to 298 K": -0.8}, "PBE0-D3(BJ)_entropy_at_298_K_J_per_mol_K": -6, "ωB97M-V_Gibbs_energy_at_1_bar_kJ_per_mol": {"298 K": 209, "500 K": 210, "700 K": 211}, "D3(BJ)_dispersion's_part_of_PBE0's_value_kJ_per_mol": 0.8}, "saddle_in_PBE0-D3(BJ)": {"imaginary_wavenumber_cm⁻¹": 776, "breaking": [{"bond": "C–H", "length_Å": 1.454, "order": 0.42}, {"bond": "Sb–N", "length_Å": 2.562, "order": 0.31}], "forming": [{"bond": "Sb–H", "length_Å": 1.941, "order": 0.42}], "moving_hydrogen's_intrinsic_charge_e": -0.08, "centre's_intrinsic_charge_e": 1.08, "atoms_Å": "Sb 0.000 0.000 0.000; C -1.879 -0.932 2.222; N -1.763 -0.232 0.968; H -2.376 -0.330 2.991; H -0.883 -1.174 2.606; H -2.424 -1.880 2.135; H -2.646 0.008 0.547; C -2.282 0.939 -1.858; N -0.903 1.013 -1.447; H -2.621 -0.076 -2.104; H -2.433 1.559 -2.743; H -2.948 1.337 -1.086; H -0.234 1.229 -2.171; C 1.392 -1.074 -2.091; N 1.797 0.173 -1.817; H 0.460 -1.545 -1.080; H 0.653 -1.175 -2.888; H 2.065 -1.932 -2.004; H 2.662 0.158 -1.284"}}, "rates": {"method": "Transition-state theory for this one path, with no tunnelling or recrossing. It's capped where the step or its reverse would outrun the collisions of hard spheres 5 Å across. It's the forward rate alone, in the high-pressure limit, so a small molecule at a reactor's pressure can be far slower, and a surface far faster. The rates aren't checked against measurements, and an error of 10 kJ/mol changes one 8-fold at 300 °C. The methods share their entropies, whose error can be tenfold too, and isn't in the spread.", "200 °C": {"log10_of_the_rate_per_s": {"ωB97M-V": -10.2, "PBE0-D3(BJ)": -8.3, "r²SCAN-D4": -6.9, "ωB97M(2)": -10.2, "CCSD(T)": -9.7}, "spread_across_methods_in_powers_of_ten": 3.3, "in_ωB97M-V": {"set_by": "the saddle", "ΔH_kJ_per_mol": 207, "log10_of_the_prefactor_of_exp(−ΔH/RT)_per_s": 12.7}}, "300 °C": {"log10_of_the_rate_per_s": {"ωB97M-V": -6.1, "PBE0-D3(BJ)": -4.5, "r²SCAN-D4": -3.4, "ωB97M(2)": -6.1, "CCSD(T)": -5.7}, "spread_across_methods_in_powers_of_ten": 2.7, "in_ωB97M-V": {"set_by": "the saddle", "ΔH_kJ_per_mol": 207, "log10_of_the_prefactor_of_exp(−ΔH/RT)_per_s": 12.8}}, "400 °C": {"log10_of_the_rate_per_s": {"ωB97M-V": -3.2, "PBE0-D3(BJ)": -1.9, "r²SCAN-D4": -0.9, "ωB97M(2)": -3.2, "CCSD(T)": -2.9}, "spread_across_methods_in_powers_of_ten": 2.3, "in_ωB97M-V": {"set_by": "the saddle", "ΔH_kJ_per_mol": 207, "log10_of_the_prefactor_of_exp(−ΔH/RT)_per_s": 12.8}}}, "species": [{"species": "Sb(NHMe)3", "name": "tris(methylamido)antimony", "formula": "C3H12N3Sb", "spin": "singlet", "starts_relaxed": {"by the learned potential": 32, "by DFT, until clearly higher": 3}, "in_PBE0-D3(BJ)": {"bonds_to_the_centre": [{"ligand": "NHMe", "count": 2, "distances_Å": {"Sb–N": 2.022}, "bond_order": 0.86, "relaxed_force_constant_N_per_m": 245, "ligand's_intrinsic_charge_e": -0.37}, {"ligand": "NHMe", "count": 1, "distances_Å": {"Sb–N": 2.032}, "bond_order": 0.83, "relaxed_force_constant_N_per_m": 256, "ligand's_intrinsic_charge_e": -0.36}], "angles_degrees": {"N–Sb–N": [87, 91, 106]}, "centre's_charge_e": {"intrinsic": 1.12, "Bader": 1.59}, "dipole_moment_D": 0.54, "highest_filled_level_eV": -6.11, "orbital_gap_eV": 5.67, "zero_point_energy_kJ_per_mol": 424.9, "entropy_at_298_K_J_per_mol_K": 446, "strongest_harmonic_infrared_bands_[cm⁻¹,km/mol]": [[481, 91], [528, 110], [1112, 256], [2988, 318], [3056, 118]], "atoms_Å": "Sb 0.000 0.000 0.000; C -0.918 -2.767 0.896; N -0.712 -1.388 1.286; H -0.006 -3.378 0.919; H -1.311 -2.792 -0.122; H -1.660 -3.247 1.541; H -0.365 -1.288 2.228; C -2.845 -0.130 -0.971; N -1.473 -0.446 -1.327; H -3.535 -0.619 -1.665; H -3.085 0.942 -0.964; H -3.055 -0.523 0.025; H -1.232 -0.094 -2.244; C 2.670 -1.134 -0.885; N 1.272 -0.982 -1.225; H 3.265 -1.355 -1.776; H 3.055 -0.196 -0.475; H 2.875 -1.919 -0.145; H 0.862 -1.827 -1.599"}}, {"species": "SbH(NHMe)2", "name": "hydridobis(methylamido)antimony", "formula": "C2H9N2Sb", "spin": "singlet", "starts_relaxed": {"by the learned potential": 32, "by DFT, until clearly higher": 4}, "in_PBE0-D3(BJ)": {"bonds_to_the_centre": [{"ligand": "H", "count": 1, "distances_Å": {"Sb–H": 1.716}, "bond_order": 0.93, "relaxed_force_constant_N_per_m": 219, "ligand's_intrinsic_charge_e": -0.14}, {"ligand": "NHMe", "count": 2, "distances_Å": {"Sb–N": 2.022}, "bond_order": 0.87, "relaxed_force_constant_N_per_m": 252, "ligand's_intrinsic_charge_e": -0.36}], "angles_degrees": {"H–Sb–N": [90], "N–Sb–N": [107]}, "centre's_charge_e": {"intrinsic": 0.86, "Bader": 1.43}, "dipole_moment_D": 1.38, "highest_filled_level_eV": -6.18, "orbital_gap_eV": 5.63, "zero_point_energy_kJ_per_mol": 301.8, "entropy_at_298_K_J_per_mol_K": 377, "strongest_harmonic_infrared_bands_[cm⁻¹,km/mol]": [[430, 220], [1133, 130], [1934, 165], [3000, 162], [3052, 83]], "atoms_Å": "Sb 0.000 0.000 0.000; H -0.696 1.248 -0.950; C -3.024 -0.567 -0.108; N -1.830 -0.494 0.705; H -3.034 0.272 -0.808; H -3.113 -1.487 -0.699; H -3.920 -0.480 0.514; H -1.806 -1.196 1.429; C -0.638 -1.247 -2.747; N 0.310 -1.108 -1.663; H -1.102 -0.278 -2.946; H -1.446 -1.962 -2.551; H -0.130 -1.557 -3.666; H 0.832 -1.954 -1.490"}}, {"species": "HN=CH2", "name": "methanimine", "formula": "CH3N", "smiles": "C=N", "spin": "singlet"}], "run_times": ["search over shapes, conformers and spins, with the learned potential OrbMol-v2, 3 runs (5 to 19 atoms): 16 to 90 s each on 4 vCPUs (AMD EPYC, Intel Xeon).", "PBE0-D3(BJ) relaxations and vibrations, in the DFT code (19 atoms): 206 s on 8 vCPUs (AMD EPYC).", "single points in four functionals, with PBE0's charges and bond orders, in the DFT code, 2 runs (19 atoms): 81 to 119 s each on 8 vCPUs (AMD EPYC).", "PBE0-D3(BJ) relaxations and vibrations, in the DFT code, 2 runs (5 to 14 atoms): 31 to 307 s each on 4 vCPUs (AMD EPYC).", "single points in four functionals, with PBE0's charges and bond orders, in the DFT code, 2 runs (5 to 14 atoms): 21 to 124 s each on 4 vCPUs (AMD EPYC).", "PBE0 single points without and with spin–orbit coupling, in the DFT code, 2 runs (19 atoms): 10 to 12 s each on 8 vCPUs (AMD EPYC).", "CCSD(T) in a triple-zeta basis, and MP2 in a quadruple-zeta one, in the DFT code, 3 runs (14 to 19 atoms): 80 to 356 s each on 16 vCPUs (AMD EPYC).", "PBE0 single points without and with spin–orbit coupling, in the DFT code, 2 runs (5 to 14 atoms): 6 to 11 s each on 4 vCPUs (AMD EPYC).", "CCSD(T) in a triple-zeta basis, and MP2 in a quadruple-zeta one, in the DFT code (5 atoms): 10 s on 4 vCPUs (AMD EPYC).", "search for the saddle point, with the learned potential OrbMol-v2 (19 atoms): 303 s on 4 vCPUs (AMD EPYC).", "PBE0-D3(BJ) saddle search and vibrations, in the DFT code (19 atoms): 140 s on 8 vCPUs (AMD EPYC)."]}